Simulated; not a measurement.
{"formula": "AgAl2O(BO3)2", "space_group": "C2", "property": "magnetic ground state among collinear orders", "method": {"name": "r²SCAN", "program": "dft", "known_error": "On insulators without a U in our tests, it told rightly whether a magnet has a net moment or is an antiferromagnet in 124 of 135, missed measured ordered moments by 0.4 μB on average, and gave an order to 9 of 22 that really have none. Its competing phases and elements may have used any of our builds. Put on one zero, their energies agreed within 0.13 meV per atom in nine of ten, but about one magnetic run in fifty ended in another state."}, "notes": ["The moments are spins alone, and a site's is that within a sphere whose radius is about 0.4 of its atom's shortest bond.", "A label such as O4 counts that element's sites, in the structure's order."], "caution": "Some of these results are doubtful; see the notes after them.", "values": {"magnetic_order": "ferromagnetic", "kind_of_order_is_decided_in_this_method": false, "net_moment_μB_per_formula_unit": 1.0, "magnetisation_T": 0.076, "site_moments_μB": {"Ag": 0.48, "O4": 0.05, "O2": 0.11}, "list_of_orders_from_another_structure_or_filling": [{"order": "spins opposed in none of the Ag–Ag pairs at 4.78 Å and all at 8.20 Å", "energy_meV_per_magnetic_atom": -0.2}, {"order": "parallel spins", "energy_meV_per_magnetic_atom": 0}, {"order": "spins opposed in 2/3 of the Ag–Ag pairs at 4.78 Å and none at 8.20 Å", "energy_meV_per_magnetic_atom": 0.7}, {"order": "spins opposed in 2/3 of the Ag–Ag pairs at 4.78 Å and all at 8.20 Å", "energy_meV_per_magnetic_atom": 0.8}]}, "structure": {"cell": {"a": 8.294, "b": 4.771, "c": 8.281, "beta": 110.64}, "sites": [["Ag", "2a", 0, 0, 0], ["Al", "4c", 0.0872, 0.4629, 0.7163], ["B", "4c", 0.2166, 0.4628, 0.1941], ["O", "2b", 0, 0.4533, 0.5], ["O", "4c", 0.0621, 0.3411, 0.1863], ["O", "4c", 0.1502, 0.7986, 0.806], ["O", "4c", 0.2261, 0.7488, 0.1949]], "relaxed_in": "r²SCAN", "starting_structure": "a calculated one from the Open Quantum Materials Database"}, "ground_state": {"method": "r²SCAN", "program": "dft", "energy_above_hull_meV_per_atom": 108}, "notes_on_the_results": {"notes": ["By their coarse meshes of k-points, the list's energies can be several meV off.", "The runs in the list of orders had another structure, spin state or filling of the orbitals than the ground state, so their energies don't measure the coupling of its spins.", "The crystal's relaxation began in space group R32 with 12 atoms in the primitive cell, and didn't keep that symmetry.", "The magnetic order is undecided, since the lowest states are too close to rank with confidence. One of them has opposed spins and no net moment, and the values are for another.", "No state is clearly lower than this one, of those found from 13 collinear starts. The list's distances and energies, per Ag, are from rougher runs with fewer k-points, on one structure close to the final one. With the two compared states relaxed and with the full k-points, the best other state lies 0.2 meV per Ag lower. That is so slight that parallel spins are shown by convention. In the rougher runs, an opposed order at +0.7 meV per Ag has a gap in r²SCAN that is 0.07 eV wider than parallel spins'. The list leaves out further states, from +2.5 up.", "The starting structure's symmetry leaves electrons in a partly filled degenerate level, so strains that split it were tried too, and led to this state.", "Parallel spins gain 207 meV per Ag on leaving the crystal's symmetry, under which the electrons share a degenerate level's orbitals equally. That comes from filling some of those orbitals rather than others, together with the distortion, and mostly from the filling if the atoms hardly move.", "Without a U, the gap in r²SCAN of a compound with moments on an open d shell can be several times too narrow."]}}